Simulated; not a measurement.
{"material": "amorphous SiO₂/largely crystalline HfO₂ with an oxide layer of 50% Nd and 50% P", "family": "dipole layers between amorphous silica and largely crystalline hafnia", "design": {"dopant": "Nd", "codopant": "P", "share": 50}, "added_cations_1e14_per_cm2": {"Nd": 3.63, "P": 3.63}, "method": "Learned potentials made this structure. NEP89 quenched the two films, and PET-MAD relaxed them, and then, with every mass set to 25 u, melted the middle of the stack at 5000 K, held it at 3200 K for 4.5 ps, cooled it to 1400 K in 9 ps and then to 100 K, and relaxed it. r²SCAN in our DFT code at 500 eV (PAW, Γ point, dipole correction) then relaxed it for up to 12 steps, towards 0.12 eV/Å. Atoms tagged 0 stayed where the potentials put them, and those tagged 2 moved as one body. The undoped stacks' and crystalline oxides' values were calculated beforehand in our DFT code, with the same PAW files. A threshold shift is the vacuum step of a blank, which is the same stack with a layer of HfO₂, less this stack's. The learned potential is poor for open 4f shells, so it melted La in place of Nd, and only the DFT relaxation tells the two apart. There Nd is trivalent, with its 4f electrons held in the core, so their levels are left out of the gap. In trials with P alone, no chain of bonds joined the silica to the hafnia in 3 of 16 cells. The shift of such a cell is that of two separate faces with the oxide between them, and not of a bonded gate stack.", "check_against_measurements": "This method missed its check: for six elements, differences between mean shifts were 0.32 V off, where 0.25 was allowed and predicting no change gives 0.44. That supports a large change's direction, and not its size. The other quantities are unchecked. No measured shift was compared for Nd. No measured shift was compared for P.", "limits": "There is no silicon channel, gate metal or fixed charge, and the layer was put at the interface by hand. The potentials have no explicit long-range electrostatics. PET-MAD's energies favour large dipoles more than r²SCAN's do, so it probably exaggerates differences between layers. The slab's free faces can set its gap. The melt's height is fixed by an assumed volume for each oxide, which the added thickness mostly repeats.", "note": "This is one small glass. Its step scatters from glass to glass by 0.6 to 1.2 V, depending on the layer, so only the mean of many is a prediction. A state's shares are as our DFT code divides it among the atoms, and another division would give other shares.", "caution": "Some of these results are doubtful; see the notes after them.", "zero_of_the_shifts": "The blank only adds HfO₂ to HfO₂, which should shift nothing, yet its vacuum step lies 0.26 ± 0.05 V from that of the stack with no layer, for an unknown cause. So the zero of these shifts is unsure by about that much, and those from the blank were mostly more negative than the measured ones.", "threshold_shift_of_all_cells_V": {"mean": -0.519, "standard_error": 0.081, "cells": 128, "mean_from_the_stack_with_no_layer": -0.254}, "r2SCAN": {"vacuum_step_hafnia_less_silica_eV": 0.524, "slab_gap_eV": 3.605, "highest_filled_state_shares": {"Si": 0.0, "O": 0.95, "Hf": 0.05, "Nd": 0.0, "P": 0.0}, "lowest_empty_state_shares": {"Si": 0.24, "O": 0.68, "Hf": 0.01, "Nd": 0.06, "P": 0.01}, "threshold_shift_V": -2.39, "largest_force_left_eV_per_angstrom": 0.11, "dopants": {"Nd": {"effective_coordination_number": 5.38, "oxygen_bond_angstrom": 2.386, "share_of_its_oxygens_on_Si": 0.67, "share_of_its_oxygens_on_Hf": 0.2}, "P": {"effective_coordination_number": 3.88, "oxygen_bond_angstrom": 1.532, "share_of_its_oxygens_on_Si": 0.33, "share_of_its_oxygens_on_Hf": 0.33}}, "Si_O_Si_bridges": 38, "oxygens_on_one_Si": 20, "O_O_bonds": 0}, "structure_from_the_learned_potentials": {"cell_angstrom": [10.5, 10.5, 30.0], "elements": "Si O O O O Si O Si O O O O O O O O Si O O O O Si Si O Si Si Si Si O O O O O O O O O Si O O O Si Si O O O Si O Si Si Si Si O O Si O O O O O O O Si Si O O Si Si O Si O O O O O O O Hf O O O O O O Hf Hf Hf Hf Hf Hf Hf O O Hf Hf Hf Hf Hf Hf Hf Hf Hf Hf O O O O O Hf O O O Hf O O Hf O O O O O O O O O O O O O Hf O O Hf O O O O O Hf O O O O O O O Nd Nd O O O O O O Nd O O O P O O P O P P O O Nd", "tags": "000001100110010111111111100010001000000110111110011101001001010011111110221112121112121112222121111112212212211121221112221222122211222211122112111111111111111111111111", "positions_angstrom": [[9.438, 1.567, 7.402], [3.667, 6.087, 7.561], [10.252, 8.343, 5.781], [7.912, 2.169, 7.554], [0.241, 3.894, 8.683], [1.104, 9.43, 11.02], [6.44, 1.84, 11.864], [0.986, 3.529, 7.309], [6.335, 0.138, 7.316], [7.876, 9.713, 12.556], [4.159, 0.774, 11.369], [3.45, 8.221, 9.084], [4.907, 9.695, 5.424], [0.538, 4.063, 13.452], [9.073, 8.654, 8.28], [2.489, 4.22, 11.744], [3.791, 4.867, 12.396], [9.374, 1.161, 13.666], [4.906, 3.679, 12.313], [4.602, 9.594, 13.393], [2.316, 9.466, 12.144], [7.129, 8.921, 11.353], [9.833, 4.799, 9.681], [0.371, 8.133, 10.341], [0.9, 3.961, 11.906], [6.342, 1.71, 7.671], [2.511, 9.424, 8.494], [1.383, 8.343, 5.984], [6.325, 10.029, 10.494], [2.467, 2.821, 7.432], [5.47, 8.047, 7.364], [5.261, 2.635, 6.855], [0.142, 5.129, 11.042], [9.355, 0.16, 6.621], [1.267, 4.969, 6.635], [10.402, 2.577, 6.546], [9.43, 6.233, 9.021], [3.481, 10.419, 5.836], [10.253, 1.352, 8.795], [1.785, 10.173, 9.736], [5.613, 6.648, 9.435], [2.72, 5.62, 6.314], [4.371, 9.063, 14.941], [0.004, 7.745, 15.069], [5.794, 1.753, 9.259], [8.261, 8.087, 10.583], [2.156, 1.922, 18.66], [7.583, 8.795, 6.036], [6.082, 9.27, 6.501], [5.65, 0.988, 10.678], [3.501, 0.024, 12.673], [9.46, 7.771, 9.561], [2.229, 6.995, 5.551], [0.501, 2.537, 11.167], [9.071, 9.065, 6.692], [2.196, 9.582, 5.266], [2.824, 0.916, 13.924], [1.453, 8.596, 7.59], [3.56, 4.339, 5.648], [8.798, 1.103, 10.942], [3.37, 10.364, 7.476], [3.716, 5.525, 13.842], [4.518, 7.212, 8.373], [3.714, 2.834, 6.335], [10.468, 10.019, 12.045], [6.841, 5.421, 11.289], [9.047, 0.344, 12.348], [9.446, 6.616, 15.704], [4.752, 10.369, 15.908], [9.75, 2.164, 10.171], [8.828, 3.535, 10.019], [3.457, 1.497, 5.405], [0.239, 9.721, 22.708], [3.743, 1.948, 22.916], [0.266, 8.448, 19.025], [4.571, 10.273, 18.636], [5.308, 6.124, 17.333], [7.242, 0.475, 24.297], [5.528, 8.334, 20.983], [7.238, 9.721, 22.709], [2.54, 1.5, 17.095], [2.113, 0.612, 19.705], [3.425, 3.035, 18.909], [5.49, 6.882, 24.727], [7.313, 2.245, 20.511], [3.741, 0.474, 24.295], [5.639, 7.062, 19.254], [7.123, 9.776, 20.589], [8.956, 7.217, 19.087], [1.99, 8.312, 23.192], [8.991, 3.066, 23.212], [8.989, 4.44, 24.681], [1.992, 1.625, 24.732], [3.861, 4.826, 17.765], [5.491, 8.312, 23.192], [0.014, 9.951, 20.422], [6.169, 10.292, 17.577], [3.912, 1.762, 15.664], [1.817, 7.149, 19.496], [3.723, 3.983, 20.747], [3.836, 9.798, 20.413], [7.24, 5.732, 24.307], [3.74, 5.732, 24.306], [5.545, 3.122, 21.107], [8.99, 6.881, 24.727], [5.489, 9.686, 24.659], [8.972, 8.531, 20.844], [1.988, 4.44, 24.681], [5.492, 3.064, 23.213], [10.422, 5.292, 15.892], [8.608, 2.202, 17.119], [6.916, 8.689, 18.701], [0.24, 5.731, 24.305], [4.621, 5.332, 19.623], [3.738, 4.472, 22.727], [0.241, 0.475, 24.295], [0.845, 2.89, 18.863], [7.101, 0.792, 19.061], [7.362, 6.28, 19.718], [0.239, 4.473, 22.726], [5.49, 4.44, 24.681], [7.241, 4.474, 22.726], [1.873, 8.691, 21.006], [0.241, 1.95, 22.917], [8.993, 9.684, 24.66], [1.989, 6.881, 24.726], [5.294, 2.032, 14.104], [3.741, 7.196, 22.91], [0.239, 7.195, 22.909], [8.991, 8.311, 23.192], [9.026, 3.27, 20.973], [3.931, 3.758, 16.067], [1.992, 3.064, 23.212], [8.991, 1.624, 24.734], [7.24, 7.195, 22.909], [7.242, 1.95, 22.918], [6.033, 1.888, 16.9], [7.128, 3.623, 13.516], [0.357, 4.098, 20.439], [5.493, 1.624, 24.734], [1.992, 9.687, 24.66], [1.973, 3.038, 21.183], [8.718, 0.585, 20.957], [3.736, 9.72, 22.707], [9.842, 0.409, 18.591], [7.238, 4.01, 16.318], [1.93, 6.263, 15.262], [9.237, 3.515, 14.733], [10.334, 5.862, 19.537], [8.18, 10.273, 16.731], [2.348, 6.081, 17.608], [8.313, 6.077, 14.682], [7.04, 3.367, 18.746], [8.835, 7.105, 17.108], [0.764, 9.95, 14.597], [2.794, 8.626, 15.107], [4.327, 6.018, 11.362], [5.451, 7.96, 15.283], [7.148, 2.888, 17.32], [2.129, 5.439, 20.49], [10.404, 0.846, 16.203], [9.286, 0.688, 17.222], [3.642, 7.954, 19.297], [5.982, 2.801, 13.0], [5.797, 6.386, 10.971], [5.538, 0.415, 21.027], [6.006, 7.774, 11.708], [6.071, 5.828, 15.082]]}, "structure_after_r2SCAN": {"cell_angstrom": [10.5, 10.5, 30.0], "elements": "Si O O O O Si O Si O O O O O O O O Si O O O O Si Si O Si Si Si Si O O O O O O O O O Si O O O Si Si O O O Si O Si Si Si Si O O Si O O O O O O O Si Si O O Si Si O Si O O O O O O O Hf O O O O O O Hf Hf Hf Hf Hf Hf Hf O O Hf Hf Hf Hf Hf Hf Hf Hf Hf Hf O O O O O Hf O O O Hf O O Hf O O O O O O O O O O O O O Hf O O Hf O O O O O Hf O O O O O O O Nd Nd O O O O O O Nd O O O P O O P O P P O O Nd", "tags": "000001100110010111111111100010001000000110111110011101001001010011111110221112121112121112222121111112212212211121221112221222122211222211122112111111111111111111111111", "positions_angstrom": [[9.438, 1.567, 7.402], [3.667, 6.087, 7.561], [10.252, 8.343, 5.781], [7.912, 2.169, 7.554], [0.241, 3.894, 8.683], [1.119, 9.333, 10.971], [6.513, 1.605, 11.742], [0.986, 3.529, 7.309], [6.335, 0.138, 7.316], [7.884, 9.642, 12.542], [4.214, 0.469, 11.283], [3.45, 8.221, 9.084], [4.907, 9.695, 5.424], [0.671, 4.042, 13.44], [9.073, 8.654, 8.28], [2.522, 4.19, 11.591], [3.878, 4.605, 12.326], [9.369, 1.137, 13.6], [4.863, 3.322, 12.133], [4.644, 9.12, 13.186], [2.364, 9.138, 11.994], [7.19, 8.817, 11.334], [9.815, 4.782, 9.69], [0.434, 8.059, 10.244], [0.951, 3.935, 11.873], [6.342, 1.71, 7.671], [2.511, 9.424, 8.494], [1.383, 8.343, 5.984], [6.416, 9.859, 10.362], [2.467, 2.821, 7.432], [5.47, 8.047, 7.364], [5.261, 2.635, 6.855], [0.142, 5.099, 11.045], [9.355, 0.16, 6.621], [1.267, 4.969, 6.635], [10.402, 2.577, 6.546], [9.43, 6.233, 9.021], [3.481, 10.419, 5.836], [10.253, 1.352, 8.795], [1.76, 10.176, 9.72], [5.574, 6.572, 9.412], [2.72, 5.62, 6.314], [4.421, 8.44, 14.681], [-0.003, 7.224, 14.94], [5.764, 1.665, 9.233], [8.38, 8.036, 10.623], [2.072, 1.111, 18.384], [7.583, 8.795, 6.036], [6.082, 9.27, 6.501], [5.677, 0.782, 10.587], [3.578, -0.364, 12.553], [9.498, 7.752, 9.534], [2.229, 6.995, 5.551], [0.517, 2.504, 11.177], [9.071, 9.065, 6.692], [2.196, 9.582, 5.266], [2.867, 0.421, 13.824], [1.453, 8.596, 7.59], [3.56, 4.339, 5.648], [8.9, 0.967, 10.913], [3.37, 10.364, 7.476], [3.822, 5.065, 13.84], [4.518, 7.212, 8.373], [3.714, 2.834, 6.335], [10.527, 9.869, 12.084], [6.971, 5.277, 11.066], [9.099, 0.232, 12.345], [9.395, 6.135, 15.567], [4.751, 9.711, 15.686], [9.769, 2.12, 10.191], [8.846, 3.483, 10.033], [3.457, 1.497, 5.405], [0.114, 8.802, 22.472], [3.619, 1.028, 22.68], [0.151, 7.603, 18.785], [4.466, 9.452, 18.391], [5.174, 5.425, 17.17], [7.117, -0.445, 24.061], [5.419, 7.463, 20.783], [7.113, 8.801, 22.474], [2.475, 0.741, 16.804], [2.054, -0.202, 19.413], [3.324, 2.239, 18.636], [5.365, 5.962, 24.492], [7.207, 1.411, 20.299], [3.617, -0.446, 24.059], [5.545, 6.236, 19.104], [6.991, 8.934, 20.386], [8.857, 6.37, 18.886], [1.866, 7.393, 22.956], [8.866, 2.146, 22.976], [8.864, 3.52, 24.446], [1.867, 0.705, 24.496], [3.732, 4.107, 17.594], [5.366, 7.392, 22.956], [-0.137, 9.072, 20.218], [6.095, 9.489, 17.378], [3.986, 1.141, 15.547], [1.697, 6.323, 19.268], [3.614, 3.112, 20.513], [3.703, 8.974, 20.155], [7.115, 4.812, 24.071], [3.615, 4.812, 24.07], [5.415, 2.232, 20.864], [8.865, 5.961, 24.492], [5.364, 8.766, 24.423], [8.856, 7.643, 20.613], [1.864, 3.52, 24.445], [5.367, 2.144, 22.977], [10.342, 4.818, 15.872], [8.6, 1.411, 16.896], [6.77, 7.878, 18.502], [0.115, 4.811, 24.069], [4.541, 4.494, 19.434], [3.614, 3.552, 22.491], [0.116, -0.445, 24.06], [0.745, 2.056, 18.582], [6.982, -0.019, 18.858], [7.268, 5.435, 19.496], [0.115, 3.553, 22.49], [5.365, 3.52, 24.445], [7.116, 3.554, 22.49], [1.732, 7.84, 20.768], [0.116, 1.03, 22.681], [8.868, 8.765, 24.424], [1.864, 5.961, 24.49], [5.262, 1.577, 13.89], [3.616, 6.276, 22.675], [0.115, 6.275, 22.673], [8.866, 7.391, 22.957], [8.944, 2.374, 20.739], [3.976, 3.113, 15.897], [1.868, 2.144, 22.976], [8.867, 0.704, 24.498], [7.115, 6.275, 22.674], [7.118, 1.03, 22.682], [6.023, 1.179, 16.675], [6.99, 3.369, 13.467], [0.25, 3.23, 20.186], [5.369, 0.705, 24.499], [1.867, 8.767, 24.425], [1.858, 2.167, 20.935], [8.605, -0.307, 20.762], [3.611, 8.8, 22.472], [9.699, -0.43, 18.403], [7.296, 3.314, 16.181], [1.842, 5.661, 15.075], [9.187, 3.242, 14.596], [10.215, 4.994, 19.282], [8.063, 9.512, 16.497], [2.245, 5.361, 17.341], [8.316, 5.525, 14.51], [7.051, 2.562, 18.556], [8.633, 6.565, 16.906], [0.964, 9.337, 14.499], [2.844, 7.971, 14.822], [4.485, 5.834, 11.434], [5.521, 7.357, 14.995], [7.174, 2.129, 17.12], [2.025, 4.564, 20.186], [10.359, -0.064, 16.044], [9.199, -0.134, 17.015], [3.523, 7.129, 19.09], [5.932, 2.475, 12.89], [5.893, 6.245, 10.917], [5.403, -0.46, 20.808], [6.124, 7.616, 11.644], [6.076, 5.207, 15.101]]}, "notes_on_the_results": {"known_limit": "Where our DFT code holds a lanthanide's 4f shell in the core, it uses pslibrary's PAW files with an added f projector. That projector was set by agreement with VASP, so a repeat in VASP isn't wholly independent. "}, "run_times": ["melt and quench of 2 cells with the learned potential PET-MAD, 64 runs (168 atoms): 2,090 to 5,038 s each on 4 vCPUs (AMD EPYC, Intel Xeon).", "r²SCAN relaxation in our DFT code, 128 runs (168 atoms): 156 to 801 s each on 16 vCPUs (AMD EPYC, Intel Xeon).", "HSE06 single point in our DFT code, 4 runs (168 atoms): 459 to 855 s each on 16 vCPUs (AMD EPYC, Intel Xeon)."]}